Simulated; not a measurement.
{"formula": "UZrSe4", "space_group": "C2/m", "property": "Bader charges", "method": {"name": "r²SCAN+rVV10, with Bader's analysis of the density", "program": "our DFT code", "known_error": "In our tests on over 100 crystals, our DFT code's and VASP's mean charges of an element differed by 0.01 e in the median, and by about 0.3 e at most, in perchlorates, where our DFT code's match a calculation with all the electrons."}, "notes": ["A Bader charge is not an oxidation state: in a salt it's usually smaller, and in an alloy it also counts how the atoms share the space.", "Our own script averages the atoms' charges, and gives any maximum of the density on a bond between two like atoms of a non-metal or metalloid to those atoms.", "Electrons between the atoms, as in an electride, count as an atom's unless the density has a maximum there.", "The values leave out spin–orbit coupling.", "The remaining notes are on the crystal's structure and ground state.", "A partly filled 5f shell has several states in r²SCAN, and a calculation can end in one that is up to 0.1 eV per atom above the lowest, with another gap and another ranking of the magnetic orders.", "The ground state's moments on uranium are the spins alone, without the orbital moments that spin–orbit coupling brings. The real moments on uranium, and their order, may be quite different, or they may vanish.", "r²SCAN puts the filled 5f levels of uranium too high and the empty ones too low, which can close a gap, and then makes its magnetic order unreliable.", "r²SCAN+rVV10 can give a metal moments that are too large, or that the real one lacks, and can choose the wrong order."], "caution": "The crystal's structure or ground state is in some doubt; see the notes after the results.", "values": {"mean_charges_e": {"U": 1.94, "Zr": 2.04, "Se": -0.99}, "mean_basin_volumes_Å3": {"U": 20.4, "Zr": 13.7, "Se": 34.2}}, "structure": {"cell": {"a": 12.709, "b": 3.982, "c": 6.888, "beta": 101.04}, "sites": [["U", "2a", 0, 0, 0], ["Zr", "2d", 0, 0.5, 0.5], ["Se", "4i", 0.1218, 0, 0.3873], ["Se", "4i", 0.3759, 0, 0.1382]], "relaxed_in": "r²SCAN+rVV10", "starting_structure": "a calculated one from the Alexandria database"}, "ground_state": {"method": "r²SCAN+rVV10", "program": "our DFT code", "energy_above_hull_meV_per_atom": 55, "magnetic_order": "ferromagnetic", "kind_of_order_is_decided_in_this_method": false}, "notes_on_the_results": {"notes": ["The remaining notes are on the crystal's structure and ground state.", "The magnetic order is undecided, since the lowest states are too close to rank with confidence."]}, "run_times": {"this_property": ["Our DFT code, r²SCAN+rVV10 single point with Bader charges (6 atoms, 640 k-points, spin-polarised): 59 s on 16 vCPUs (Intel Xeon)."]}}